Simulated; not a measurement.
{"formula": "Zr5Ga3", "space_group": "P6_3/mcm", "property": "plasma frequency and Fermi velocity", "method": {"name": "r²SCAN", "program": "The DFT code and BoltzTraP2 26.3.1", "known_error": "In our tests on 28 metals, its plasma frequencies missed the measured ones by 13% in the median and were mostly too high, most of all in the magnets Fe and FeSn, at 1.7 and 2.6 times the measured."}, "notes": ["BoltzTraP2 interpolated the bands from 70 irreducible k-points. The sums over the Fermi surface are at 300 K, without spin–orbit coupling. The plasma frequency is Drude's, unscreened. All electrons are taken to have one mean free path λ, which isn't calculated. Correlations that make electrons heavier are left out.", "These are the figures of the magnetic order that is given, and can change much with that order."], "caution": "The crystal's structure or ground state is in some doubt; see the notes after the results.", "structure": {"cell": {"a": 8.091, "c": 5.768}, "sites": [["Zr", "4d", "1/3", "2/3", 0], ["Zr", "6g", 0.2429, 0, 0.25], ["Ga", "6g", 0.6079, 0, 0.25]], "relaxed_in": "r²SCAN", "starting_structure": "a calculated one from the Materials Project"}, "values": {"plasma_frequency_eV": 2.15, "rms_fermi_velocity_1e5_m_per_s": 2.41, "resistivity_times_mean_free_path_1e-16_ohm_m2": 28.6, "lowest_plasma_frequency_eV": 1.81, "highest_plasma_frequency_eV": 2.69, "resistivity_times_mean_free_path_along_best_axis_1e-16_ohm_m2": 20.1, "resistivity_times_mean_free_path_along_worst_axis_1e-16_ohm_m2": 36.2, "spin_polarisation_of_current_percent": -2}, "ground_state": {"method": "r²SCAN", "program": "dft", "energy_above_hull_meV_per_atom": 4, "magnetic_order": "ferromagnetic"}, "notes_on_the_results": {"notes": ["The plasma frequency is 1.81 eV in the ab plane and 2.69 along c, with a root mean square of 2.15.", "The resistivity times λ is 36.2 × 10⁻¹⁶ Ω m² in the ab plane and 20.1 along c, with a harmonic mean of 28.6.", "The mean plasma frequency is 1.50 eV for the majority spin and 1.53 eV for the minority spin, which add in squares. In these sums the two spins have 0.26 and 0.36 states per eV and atom, with root-mean-square velocities of 2.59 and 2.27 × 10⁵ m/s. With one relaxation time, the current's spin polarisation is 2%, in favour of the minority spin.", "The remaining notes are on the crystal's structure and ground state.", "Learned potentials relaxed some other structures of this formula and put them higher, and DFT didn't calculate them, so one may still be lower.", "DFT often gives a metal weak moments that the real one lacks, so this one's may not be real."]}, "run_times": {"this_property": ["r²SCAN single point with band energies, 3 runs (16 atoms, 324 k-points, spin-polarised): from 22 s (bands at 35 k-points) to 63 s (bands at 320 k-points) on 16 vCPUs (AMD EPYC), summing to 1.8 min.", "BoltzTraP2, band interpolation and Boltzmann transport, 2 runs (16 atoms): 4 s (18 bands, 70 irreducible k-points) and 6 s (19 bands, 35 irreducible k-points) on 4 vCPUs (AMD EPYC).", "Together these used 30 vCPU-minutes."]}}